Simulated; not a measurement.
{"formula": "NaCaBrCl2", "space_group": "P2_1/m", "property": "relaxed structure and formation energy", "method": {"name": "r²SCAN+rVV10", "program": "dft"}, "notes": ["A learned potential took the relaxation's first steps, and DFT finished it. No distortion of lower symmetry was looked for, except any that an order of spins or orbitals brings, so the crystal may be unstable against one.", "The hull is built from a list of measured and predicted phases of these elements, in the same method. Most of those were relaxed by a learned potential and then loosely by DFT, which in a few left the potential's cell as it was.", "A label such as Cl1 counts that element's sites, in the structure's order.", "The formation energy is relative to bcc Na, fcc Ca, solid Br₂ and Cl₂ molecules.", "Our list of phases has no other structure of this formula, so none was compared.", "The gap of a halide in r²SCAN+rVV10 is typically 25 to 35% too narrow, by our tests."], "structure": {"cell": {"a": 7.404, "b": 4.471, "c": 8.622, "beta": 93.86}, "sites": [["Na", "2e", 0.1971, 0.25, 0.441], ["Ca", "2e", 0.732, 0.25, 0.0814], ["Br", "2e", 0.1403, 0.25, 0.118], ["Cl", "2e", 0.4667, 0.25, 0.8338], ["Cl", "2e", 0.8097, 0.25, 0.4017]], "relaxed_in": "r²SCAN+rVV10", "before_relaxation": {"source": "a calculated one from the Alexandria database", "space_group": "P2_1/m", "cell": {"a": 7.693, "b": 4.528, "c": 8.748, "beta": 95.09}, "sites": [["Na", "2e", 0.1849, 0.25, 0.4429], ["Ca", "2e", 0.7314, 0.25, 0.0767], ["Br", "2e", 0.141, 0.25, 0.1172], ["Cl", "2e", 0.4596, 0.25, 0.8396], ["Cl", "2e", 0.8138, 0.25, 0.3969]]}}, "values": {"formation_energy_eV_per_atom": -2.32, "energy_above_hull_meV_per_atom": 85, "cohesive_energy_eV_per_atom": 3.81, "band_gap_eV": 5.15, "gap_is_direct": false, "least_direct_gap_eV": 5.2, "density_g_per_cm3": 2.49, "volume_Å3_per_atom": 28.48, "magnetic_order": "none", "dimensions_of_bonding": 3, "is_polar": false, "nearest_neighbours_Å": {"Na–Cl": 2.62, "Ca–Cl": 2.78, "Na–Br": 2.79}, "neighbours": {"Na": "3 Cl (2 at 2.62 and 1 at 2.87 Å) and 1 Br at 2.79 Å [NaCl₃Br, all to one side, with angles of 78, 90, 117 and 121°]", "Ca": "4 Cl (1 at 2.78 and 3 at 2.80 Å) and 3 Br (2 at 3.01 and 1 at 3.02 Å)", "Br": "1 Na at 2.79 Å and 3 Ca (2 at 3.01 and 1 at 3.02 Å)", "Cl1": "3 Ca at 2.80 Å", "Cl2": "3 Na (2 at 2.62 and 1 at 2.87 Å) and 1 Ca at 2.78 Å"}, "shortest_distances_of_other_pairs_Å": {"Na–Na": 3.87}, "lowest_mixture_of_other_formulas": [{"formula": "CaCl2", "space_group": "Pbca", "share_of_atoms": 0.6, "formation_energy_eV_per_atom": -2.808, "structure_is_by_analogy": true}, {"formula": "NaBr", "space_group": "Fm-3m", "share_of_atoms": 0.4, "formation_energy_eV_per_atom": -1.8, "structure_is_from": "the Materials Project"}], "energy_above_that_mixture_meV_per_atom": 85}, "notes_on_the_results": {"notes": ["Through its 1 Br and 3 Cl, Na shares edges with 2 Na and 1 Ca, and corners with 2 Na (Na–Cl–Na 117°) and 4 Ca. Through its 3 Br and 4 Cl, Ca shares edges with 1 Na and 6 Ca, and corners with 4 Na.", "The CaCl₂ in the mixture lies 10 meV per atom below a measured form, which is in space group Pnnm (COD 1011280).", "No moments survive from a start with parallel spins.", "The band gap is indirect, from a point near k = (0.32, 0, −0.44) to Γ. The least direct gap lies at Γ. Here k is in the reciprocal axes of the conventional cell."], "on_the_method": {"known_error": "On compounds with a large volume per atom in our tests, it missed measured formation enthalpies by 0.06 eV per atom and volumes by 1.7% on average. Its competing phases and elements may have used any of our builds. Put on one zero, their energies agreed within 0.13 meV per atom in nine of ten, but about one magnetic run in fifty ended in another state."}}, "run_times": {"relaxation_and_ground_state": ["The learned potential PET-MAD, first guess at the structure, which DFT may not use (10 atoms): 11 s on 4 vCPUs (AMD EPYC).", "r²SCAN+rVV10 single point (10 atoms, 36 k-points, spin-polarised): 18 s on 4 vCPUs (Intel Xeon).", "r²SCAN+rVV10 single point (10 atoms, 144 k-points): 11 s on 16 vCPUs (Intel Xeon).", "r²SCAN+rVV10 relaxation (10 atoms, 36 k-points, 6 steps): 7 s on 16 vCPUs (Intel Xeon).", "r²SCAN+rVV10 single point with band energies (10 atoms, 36 k-points, bands at 97 k-points): 9 s on 16 vCPUs (Intel Xeon).", "r²SCAN+rVV10 single point with band energies, 2 runs (10 atoms, 36 k-points): 10 s (bands at 16 k-points) and 11 s (bands at 11 k-points) on 4 vCPUs (Intel Xeon).", "Together these used 11 vCPU-minutes."]}}